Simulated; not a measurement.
{"formula": "ScSnMoO6", "space_group": "P4_2nm", "property": "phonon spectrum", "method": {"name": "harmonic phonons by finite displacements in r²SCAN+U", "program": "The DFT code for the forces and phonopy 4.13 for the interpolation, with our own scripts for the force constants and sums", "known_error": "In our tests of r²SCAN on magnetic insulators, mostly with a U, the highest optical frequency at Γ, without any longitudinal shift, was typically 1% from the measured one and at worst 35% (17 crystals), and the entropy, which lacks the spins' part, up to 22% too low (4)."}, "notes": ["The force constants are from frozen waves at 6 distinct wavevectors, on a superlattice that is at least 9 Å across.", "The LO–TO splitting is from Born charges and ε∞ found by perturbation theory with PBEsol+U, on the crystal as relaxed in PBEsol+U, with a U of 4.38 eV on Mo, so the longitudinal modes and the highest frequency are less sure than the rest.", "On a superlattice under 10 Å across the displacements may be off by 5% or more, since it has few of the long waves on which they rest.", "The sums over the modes are given whether or not the crystal survives to each temperature, and leave out anharmonicity, thermal expansion and the spins' part.", "An instability between the calculated wavevectors could be missed, as could a weak one to a uniform strain.", "The Debye temperature is that of a Debye spectrum with the same mean frequency, and can lie far from the usual one, which rests on the sound waves.", "The dispersion's lines are in the reciprocal axes of the conventional cell, and run from Γ up to the wave that doubles the primitive cell. A point with * is interpolated, which is least sure for the lowest branches, and can make a real mode imaginary. At ζ = 0 the longitudinal modes have their shift for that direction. On a superlattice under 10 Å across, a low mode with * can be off by half or more, as one was in our test of HfVGe.", "The values leave out spin–orbit coupling.", "The remaining notes are on the crystal's structure and ground state.", "The gap in r²SCAN+U may be too narrow, but a U on Mo or W can also open a gap in a crystal that is really a metal.", "r²SCAN+U can choose the wrong magnetic order, or give one to a crystal that really has none.", "A U can give moments to a compound with one d electron that really has none, as it does the metal SrVO₃, and VO₂, whose ions really pair."], "values": {"has_imaginary_modes": false, "highest_frequency_cm-1": 794, "optical_frequencies_at_gamma_cm-1": [104, 104, 132, 132, 132, 145, 181, 181, 207, 229, 237, 237, 251, 278, 278, 278, 282, 282, 297, 297, 298, 325, 329, 338, 338, 362, 373, 405, 423, 423, 450, 450, 458, 458, 467, 489, 501, 501, 547, 547, 555, 568, 584, 599, 609, 609, 650, 690, 697, 764, 793], "frequencies_at_zone_boundary_cm-1": {"Z": [64, 64, 71, 71, 139, 139, 153, 153, 157, 157, 176, 176, 218, 218, 220, 220, 271, 271, 287, 287, 287, 287, 321, 321, 326, 326, 339, 339, 394, 394, 428, 428, 436, 436, 465, 465, 473, 473, 501, 501, 546, 546, 566, 566, 583, 583, 610, 610, 662, 662, 708, 708, 782, 782], "M": [67, 67, 104, 104, 118, 118, 126, 126, 188, 188, 210, 210, 243, 243, 243, 243, 261, 261, 276, 276, 313, 313, 316, 316, 323, 323, 336, 336, 389, 389, 399, 399, 428, 428, 456, 456, 479, 479, 481, 481, 490, 490, 507, 507, 566, 566, 609, 609, 687, 687, 725, 725, 775, 775], "A": [71, 71, 91, 91, 128, 128, 165, 170, 204, 204, 216, 221, 224, 224, 241, 241, 242, 244, 260, 262, 262, 263, 313, 318, 336, 348, 382, 382, 392, 392, 393, 398, 426, 426, 454, 454, 467, 472, 472, 480, 490, 503, 513, 513, 563, 563, 609, 609, 679, 690, 720, 736, 772, 775], "X": [112, 112, 144, 144, 154, 154, 162, 162, 177, 177, 195, 195, 229, 229, 236, 236, 241, 241, 278, 278, 283, 283, 311, 311, 324, 324, 348, 348, 386, 386, 399, 399, 432, 432, 458, 458, 470, 470, 500, 500, 512, 512, 540, 540, 603, 603, 626, 626, 674, 674, 723, 723, 789, 789], "R": [120, 120, 138, 138, 150, 150, 174, 174, 186, 186, 195, 195, 220, 220, 240, 240, 250, 250, 271, 271, 277, 277, 293, 293, 322, 322, 366, 366, 374, 374, 404, 404, 435, 435, 454, 454, 475, 475, 494, 494, 510, 510, 547, 547, 602, 602, 637, 637, 654, 654, 742, 742, 777, 777]}, "dispersion_cm-1": {"(ζ, 0, 0)": {"ζ = 0": [0, 0, 0, 104, 108, 132, 132, 137, 145, 181, 207, 226, 229, 237, 249, 251, 278, 278, 280, 282, 295, 297, 298, 322, 325, 329, 338, 362, 369, 373, 405, 423, 426, 450, 451, 458, 466, 467, 489, 501, 528, 547, 555, 568, 584, 594, 599, 609, 650, 690, 697, 761, 764, 793], "ζ = 1/4*": [69, 99, 110, 116, 125, 135, 143, 148, 163, 195, 206, 213, 221, 222, 234, 246, 248, 266, 279, 287, 297, 305, 311, 314, 321, 325, 331, 362, 373, 381, 400, 414, 427, 443, 456, 457, 460, 474, 492, 499, 520, 534, 538, 558, 576, 604, 611, 635, 671, 684, 689, 750, 776, 793], "ζ = 1/2": [112, 112, 144, 144, 154, 154, 162, 162, 177, 177, 195, 195, 229, 229, 236, 236, 241, 241, 278, 278, 283, 283, 311, 311, 324, 324, 348, 348, 386, 386, 399, 399, 432, 432, 458, 458, 470, 470, 500, 500, 512, 512, 540, 540, 603, 603, 626, 626, 674, 674, 723, 723, 789, 789]}, "(ζ, ζ, 0)": {"ζ = 0": [0, 0, 0, 104, 108, 132, 132, 137, 145, 181, 207, 226, 229, 237, 249, 251, 278, 278, 280, 282, 295, 297, 298, 322, 325, 329, 338, 362, 369, 373, 405, 423, 426, 450, 451, 458, 466, 467, 489, 501, 528, 547, 555, 568, 584, 594, 599, 609, 650, 690, 697, 761, 764, 793], "ζ = 1/4*": [70, 88, 102, 129, 130, 143, 153, 167, 179, 179, 202, 203, 220, 227, 228, 246, 266, 270, 271, 278, 285, 295, 314, 316, 327, 331, 340, 357, 371, 382, 402, 412, 434, 436, 448, 455, 469, 471, 483, 503, 506, 521, 541, 556, 559, 588, 607, 628, 669, 691, 702, 744, 782, 792], "ζ = 1/2": [67, 67, 104, 104, 118, 118, 126, 126, 188, 188, 210, 210, 243, 243, 243, 243, 261, 261, 276, 276, 313, 313, 316, 316, 323, 323, 336, 336, 389, 389, 399, 399, 428, 428, 456, 456, 479, 479, 481, 481, 490, 490, 507, 507, 566, 566, 609, 609, 687, 687, 725, 725, 775, 775]}, "(0, 0, ζ)": {"ζ = 0": [0, 0, 0, 104, 104, 132, 132, 132, 145, 181, 181, 207, 229, 237, 237, 251, 278, 278, 278, 282, 282, 297, 297, 298, 329, 336, 338, 338, 373, 405, 423, 423, 450, 450, 458, 458, 467, 477, 501, 501, 547, 547, 555, 568, 578, 599, 609, 609, 650, 666, 697, 710, 764, 793], "ζ = 1/4*": [36, 36, 73, 91, 91, 138, 143, 143, 158, 179, 179, 184, 220, 229, 229, 254, 256, 272, 272, 286, 286, 307, 307, 315, 320, 334, 334, 342, 381, 402, 425, 425, 443, 443, 463, 463, 469, 476, 501, 501, 546, 546, 559, 568, 579, 592, 609, 609, 655, 666, 702, 709, 770, 790], "ζ = 1/2": [64, 64, 71, 71, 139, 139, 153, 153, 157, 157, 176, 176, 218, 218, 220, 220, 271, 271, 287, 287, 287, 287, 321, 321, 326, 326, 339, 339, 394, 394, 428, 428, 436, 436, 465, 465, 473, 473, 501, 501, 546, 546, 566, 566, 583, 583, 610, 610, 662, 662, 708, 708, 782, 782]}}, "density_of_states": {"bin_width_cm-1": 40, "percent_of_modes": [0, 1, 5, 8, 6, 8, 9, 8, 5, 6, 6, 8, 7, 4, 3, 4, 2, 2, 3, 4]}, "mean_frequency_cm-1": 379, "mean_frequency_by_element_cm-1": {"Sc": 272, "Sn": 204, "Mo": 254, "O": 447}, "debye_temperature_of_the_mean_frequency_K": 727, "widest_gap_cm-1": 12, "branch_groups": [{"branches": 48, "range_cm-1": [0, 638], "kinetic_energy_percent": {"O": 63, "Sn": 12, "Sc": 12, "Mo": 12}}, {"branches": 6, "range_cm-1": [650, 794], "kinetic_energy_percent": {"O": 95}}], "zero_point_energy_meV_per_atom": 70.5, "vibrational_free_energy_meV_per_atom": {"50 K": 70, "100 K": 69, "200 K": 62, "298 K": 48, "600 K": -31, "1000 K": -190}, "vibrational_entropy_J_per_K_mol_atoms": {"50 K": 0.7, "100 K": 3.4, "200 K": 10.6, "298 K": 17.2, "600 K": 32.0, "1000 K": 44.1}, "isochoric_heat_capacity_J_per_K_mol_atoms": {"50 K": 1.9, "100 K": 6.6, "200 K": 14.4, "298 K": 18.6, "600 K": 23.0, "1000 K": 24.2}, "isochoric_specific_heat_at_298_K_J_per_g_K": 0.471, "mean_on_site_force_constant_N_per_m": {"Sc": 233, "Sn": 390, "Mo": 475, "O": 218}, "rms_displacement_along_one_axis_at_298_K_Å": {"Sc": 0.067, "Sn": 0.057, "Mo": 0.055, "O": 0.074}, "rms_displacement_along_one_axis_at_0_K_Å": {"Sc": 0.041, "Sn": 0.03, "Mo": 0.03, "O": 0.054}, "rms_displacement_by_axis_at_298_K_Å": {"Sc": {"c": 0.061, "perpendicular to c": 0.07}, "Sn": {"c": 0.053, "perpendicular to c": 0.059}, "Mo": {"c": 0.052, "perpendicular to c": 0.056}, "O": {"c": 0.067, "perpendicular to c": 0.077}}}, "structure": {"cell": {"a": 4.71, "c": 9.556}, "sites": [["Sc", "2a", 0, 0, 0], ["Sn", "2a", 0, 0, 0.3368], ["Mo", "2a", 0, 0, 0.6691], ["O", "4c", 0.1894, 0.1894, 0.5093], ["O", "4c", 0.1943, 0.1943, 0.8312], ["O", "4c", 0.2106, 0.2106, 0.1744]], "relaxed_in": "r²SCAN+U (U = 2.7 eV on Mo)", "starting_structure": "a calculated one from the Alexandria database"}, "ground_state": {"method": "r²SCAN+U", "program": "dft", "energy_above_hull_meV_per_atom": 28, "magnetic_order": "antiferromagnetic"}, "notes_on_the_results": {"notes": ["The optical frequencies at Γ are without the shift of the longitudinal modes, which takes none above the highest.", "The zone's boundary is listed only where a wave doubles the cell. The softest mode there has 43% of its kinetic energy on Sn, 29% on Mo, 15% on Sc and 14% on O, and moves the atoms mostly perpendicular to c.", "The forces are those of its calculated antiferromagnetic order at 0 K."]}, "run_times": {"this_property": ["r²SCAN+U single point, 75 runs (spin-polarised): from 19 s (18 atoms, 128 k-points) to 2.6 min (36 atoms, 64 k-points) on 16 vCPUs, summing to 70 min.", "PBEsol+U single point, 5 runs (18 atoms, spin-polarised): from 15 s (32 k-points, light settings) to 40 s (192 k-points) on 4 vCPUs, summing to 1.8 min.", "PBEsol+U search for the lowest filling of the orbitals, 2 runs (18 atoms, 18 k-points, spin-polarised, light settings): 12 to 59 s each on 4 vCPUs (Intel Xeon).", "PBEsol+U relaxation (18 atoms, 75 k-points, spin-polarised, 6 steps): 14 s on 16 vCPUs (AMD EPYC).", "PBEsol+U single point with band energies, 2 runs (18 atoms, 192 k-points, spin-polarised): 17 s (bands at 23 k-points) and 18 s (bands at 87 k-points) on 16 vCPUs (AMD EPYC).", "PBEsol+U DFPT permittivity and Born charges with their ground state (18 atoms, 64 k-points, further k-points of its own for the field's response, spin-polarised): 42 s on 16 vCPUs (AMD EPYC).", "phonopy, phonon spectrum and thermal properties from given force constants (18 atoms): 3 s on 4 vCPUs (AMD EPYC).", "phonopy, phonon density of states from given force constants (18 atoms): 2 s on 4 vCPUs (AMD EPYC).", "phonopy, phonon dispersion from given force constants (18 atoms): 2 s on 4 vCPUs (AMD EPYC).", "Together these used 19 vCPU-hours."]}}